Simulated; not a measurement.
{"formula": "Y6Sn2SbTe3", "space_group": "C2/m", "property": "optical response and colour of a metal", "method": {"name": "r²SCAN+rVV10", "program": "dft", "known_error": "In our tests on 21 metals, its reflectance near 633 nm missed the measured one by 4 percentage points in the median, but by 19 to 28 in copper, TiN and AuAl₂, and in an earlier test by 38 in VN."}, "notes": ["The spectrum is that of independent particles, without local fields or spin–orbit coupling. The free electrons' damping isn't calculated, but taken as 0.1 eV. The transitions between bands are smeared by 0.1 eV, and their lifetimes, which would smooth peaks and dips, are left out.", "A reflectance is a flat surface's at normal incidence, and the colour is that of its mirror reflection in daylight. They and ε are means over polarisations. The film is free-standing and has that mean ε, and the sunlight is AM1.5G. The sphere is far smaller than the wavelength, and a value for a range is a mean over photon energy.", "The lowest plasmon is taken as the first energy at which ε₁ rises through zero with an ε₂ under 2, or under 5 if that zero is sharp. The strongest peak of energy loss can lie far higher."], "structure": {"cell": {"a": 19.094, "b": 4.375, "c": 8.763, "beta": 103.32}, "sites": [["Y", "4i", 0.1649, 0, 0.0936], ["Y", "4i", 0.1699, 0, 0.575], ["Y", "4i", 0.4953, 0, 0.7547], ["Sn", "4i", 0.3334, 0, 0.6672], ["Sb", "2a", 0, 0, 0], ["Te", "2c", 0, 0, 0.5], ["Te", "4i", 0.3347, 0, 0.1663]], "relaxed_in": "r²SCAN+rVV10", "starting_structure": "a calculated one from the Alexandria database"}, "values": {"unscreened_plasma_energy_of_free_electrons_eV": 3.04, "least_unscreened_plasma_energy_over_polarisations_eV": 2.93, "polarisation_of_plasmon_and_onset": "none, as they are those of the mean ε", "lowest_plasmon_eV": 0.7, "interband_onset_eV": null, "width_of_clear_window_above_plasmon_eV": 0.0, "reflectance_percent": {"450 nm": 35, "550 nm": 36, "633 nm": 38, "650 nm": 38}, "permittivity_at_633_nm": {"ε1": 6.5, "ε2": 11}, "interband_ε2": {"0.5 eV": 0.89, "0.75 eV": 2.7, "1 eV": 7.6, "1.25 eV": 11, "1.5 eV": 12, "2 eV": 11, "3 eV": 9.1, "5 eV": 8.9}, "colour_CIELAB": {"L*": 67, "a*": 0, "b*": 3, "C*": 3}, "sunlight_absorbed_by_an_opaque_piece_percent": 62, "daylight_through_a_10_nm_film_percent": 39, "width_of_hyperbolic_range_eV": 0.0, "absorption_of_a_small_sphere_in_water_um2_per_um3": {"400 to 700 nm": 14, "700 to 1350 nm": 5.7}, "mean_interband_ε2_from_800_to_2500_nm": 7.0}, "ground_state": {"method": "r²SCAN+rVV10", "program": "dft", "energy_above_hull_meV_per_atom": 0, "magnetic_order": "none"}, "notes_on_the_results": {"notes": ["The free electrons' plasma energy is 3.04 eV (3.1 along b, 3.1 at 31° from c and 2.9 at 18° from a). With the transitions between bands, the lowest plasmon lies at 0.70 eV, where the mean ε₁ rises through zero and ε₂, with the free electrons' part, is 4.6. With such a loss a zero counts only if its width is under a fifth of its energy, and this one's width is 0.14 eV, which depends on the assumed damping.", "Up to 8 eV, the mean ε₂ of the transitions between bands has a local peak of 12 at 1.6 eV. It is already over 1 at 0.3 eV, the lowest energy that is looked at, so no onset is given. It is over 1 at the plasmon, so no clear window, in which it would stay under 1, opens there.", "At 633 nm, depending on the polarisation, the reflectance runs from 37 to 39%, a contrast of 2 points.", "Between 0.5 and 5 eV, a small sphere of it in water absorbs with its most prominent peak at 0.67 eV, where its cross-section for each volume is 15 μm² per μm³ and ε is −3.6 + 3.4i for the polarisation that absorbs most. By 5 eV that cross-section has risen further, to 48. The sphere's plasmon needs ε₁ near −3.5 and a small ε₂.", "From 5.24 eV to 5.75 eV, ε₁ is negative for one polarisation and positive for another, and that is the widest of several such stretches. But to count as hyperbolic it has to be larger in size than ε₂ in both, and no such range is 0.05 eV wide. Within that stretch it comes nearest at 5.54 eV, where ε is −0.61 + 8.2i at 48° from c and 0.53 + 7.4i at 34° from a."]}, "run_times": {"this_property": ["r²SCAN+rVV10 single point with independent-particle optics (12 atoms, 200 k-points, 100-point k-mesh for the optics, 207 bands, k·p interpolation between the k-points): 81 s on 16 vCPUs (AMD EPYC)."]}}